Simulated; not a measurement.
{"guest": "Co", "face": "Ir(211)", "about": "Co in place of Ir, from the face inwards. That bears on whether it gathers at the face of a growing film of Ir, or is buried in it. The face was cut from the crystal with a = 3.86 Å. It has (111) terraces three atoms wide, between (100) steps.", "method": "Plane-wave PAW DFT in VASP 6.6.1, with its usual datasets at 450 eV. rev-vdW-DF2 made the structures, from the proposals of the learned potential PET-MAD. RPBE, BEEF-vdW and r²SCAN+rVV10 are single points on those, with all lengths scaled to each one's own lattice. The face is an ideal one, in a small cell with no other defect, and energies are electronic unless they say otherwise. The slab is Ir56, 10.1 Å thick with its lowest 16 atoms held, in a cell of 0.73 nm² by 23.7 Å. Its k-mesh is 3×3 for structures and 4×4 shifted for energies, which are extrapolated from a Gaussian smearing of 0.2 eV, and have a dipole correction. The guest's runs have spin, starting with a moment on the guest or from another method's orbitals, and rev-vdW-DF2's nonlocal term has its form for spin. Against rev-vdW-DF2's, lengths are +0.7% in RPBE, +0.6% in BEEF-vdW, -0.4% in r²SCAN+rVV10. The guest is counted from ferromagnetic solid Co, and the atom that it replaces from solid Ir.", "search": "One Ir atom was replaced in each of 4 of its planes. At each site, PET-MAD relaxed 32 starts up to 1.5 Å off the site, and DFT the lowest one or two that stayed within 2.4 Å of it and left the other atoms on theirs. Any structure in which whole planes of the film had slid was set aside, even if lower, since these values are for the unfaulted film. The guest may be lower between the atoms, on top of the face, or where a neighbour has filled the site, none of which is sought here, and nor is any barrier.", "known_errors": ["Our check against measurements, mostly quoted ones, had only lone atoms in pure metals, with no halogen and only two on a lattice site. It added the interstitials' zero-point energies. For the deepest H's energy against the enthalpy of solution in the bulk, in 14 cases (H), rev-vdW-DF2 was off by a mean 0.11 eV (24% of their mean size), and by 21% in the changes between them, which met our mark. The first figure is 42% in RPBE, 52% in BEEF-vdW and 23% in r²SCAN+rVV10. For the face's state against the deepest, beside the enthalpy of segregation, in 15 cases (C, S, Si and H), rev-vdW-DF2 was off by a mean 0.29 eV (23% of their mean size), and by 56% in the changes between them, which missed our mark. The first figure is 25% in RPBE, 25% in BEEF-vdW and 30% in r²SCAN+rVV10. Those on a lattice site were off by 0.70 eV (50%) and 0.75 eV (79%), against measurements that we had marked beforehand as weak.", "In random samples, the differences between a case's states and tops moved by a mean 0.01 eV (1% of their mean size) and at most 0.10 eV, in 174 cases, with two more k-points each way in rev-vdW-DF2. Lone atoms' formation energies then moved by a mean 0.01 eV (1% of their mean size) and at most 0.14 eV, in 171 cases. The Bader charges' grid wasn't tested.", "Our DFT code, a second code with its own datasets, differed on the energies between states and tops by a mean 0.02 eV (1% of their mean size) and at most 0.14 eV, in 122 cases, and in r²SCAN+rVV10 by a mean 0.02 eV (1% of their mean size) and at most 0.15 eV, in 122 cases. It didn't repeat the formation energies.", "On lattice sites, a larger slab moved those differences in rev-vdW-DF2 by a mean 0.11 eV (13% of their mean size) and at most 0.53 eV, in 18 cases, and the formation energies by a mean 0.09 eV (5% of their mean size) and at most 0.59 eV, in 20 cases.", "Between the atoms, a larger slab moved those differences in rev-vdW-DF2 by a mean 0.08 eV (4% of their mean size) and at most 0.37 eV, in 9 cases, and the formation energies by a mean 0.05 eV (4% of their mean size) and at most 0.20 eV, in 9 cases.", "With three times the starts, on the same potential, 1 of 119 states and 1 of 15 tops were new or over 0.05 eV lower."], "sites": [{"site_under_the_outermost_atoms_Å": 0.0, "the_guest_lies": "in the site", "formation_energy_eV": {"rev-vdW-DF2": -0.13, "RPBE": -0.13, "BEEF-vdW": -0.11, "r²SCAN+rVV10": -0.25, "range": "0.14 eV, 90% of their mean size", "signs": "agree"}, "energy_over_that_at_4.6_Å_eV": {"rev-vdW-DF2": -0.36, "RPBE": -0.24, "BEEF-vdW": -0.27, "r²SCAN+rVV10": -0.39, "range": "0.15 eV, 48% of their mean size", "signs": "agree"}, "in_rev-vdW-DF2": {"move_off_the_site_Å": 0.1, "height_over_the_clean_face's_outermost_atoms_Å": -0.09, "nearest_neighbours_Å": {"Ir": [2.53, 2.53, 2.59, 2.59, 2.68, 2.75, 2.75]}, "bader_charge_e": 0.36, "largest_move_of_a_film_atom_Å": 0.03, "change_of_the_cell's_moment_μB": 1.9, "it_and_its_neighbours_Å": "Co 0.00 0.00 -0.09; Ir 0.96 0.96 -2.23; Ir -0.75 -1.13 -2.23; Ir -0.78 2.39 -0.72; Ir -2.50 0.29 -0.72; Ir 1.82 -1.48 -1.39; Ir 1.75 2.12 -0.01; Ir -1.72 -2.14 -0.01"}}, {"site_under_the_outermost_atoms_Å": 0.7, "the_guest_lies": "in the site", "formation_energy_eV": {"rev-vdW-DF2": 0.09, "RPBE": 0.05, "BEEF-vdW": 0.06, "r²SCAN+rVV10": -0.03, "range": "0.12 eV, of values near zero", "signs": "too near zero to tell"}, "energy_over_that_at_4.6_Å_eV": {"rev-vdW-DF2": -0.13, "RPBE": -0.06, "BEEF-vdW": -0.09, "r²SCAN+rVV10": -0.17, "range": "0.11 eV, 98% of their mean size", "signs": "agree"}, "in_rev-vdW-DF2": {"move_off_the_site_Å": 0.07, "height_over_the_clean_face's_outermost_atoms_Å": -0.78, "nearest_neighbours_Å": {"Ir": [2.59, 2.59, 2.62, 2.62, 2.66, 2.66, 2.68, 2.73, 2.73]}, "bader_charge_e": 0.42, "largest_move_of_a_film_atom_Å": 0.08, "change_of_the_cell's_moment_μB": 2.3, "it_and_its_neighbours_Å": "Co 0.00 0.00 -0.78; Ir 2.45 -0.30 -0.02; Ir 0.79 -2.34 -0.02; Ir 0.85 1.05 -3.02; Ir -0.86 -1.05 -3.02; Ir -2.57 0.34 -1.40; Ir -0.85 2.45 -1.40; Ir 1.73 -1.42 -2.26; Ir -1.72 -2.11 -0.72; Ir 1.73 2.11 -0.72"}}, {"site_under_the_outermost_atoms_Å": 2.2, "the_guest_lies": "in the site", "formation_energy_eV": {"rev-vdW-DF2": -0.12, "RPBE": -0.17, "BEEF-vdW": -0.13, "r²SCAN+rVV10": -0.23, "range": "0.11 eV, 68% of their mean size", "signs": "agree"}, "energy_over_that_at_4.6_Å_eV": {"rev-vdW-DF2": -0.34, "RPBE": -0.28, "BEEF-vdW": -0.29, "r²SCAN+rVV10": -0.37, "range": "0.09 eV, 28% of their mean size", "signs": "agree"}, "in_rev-vdW-DF2": {"move_off_the_site_Å": 0.04, "height_over_the_clean_face's_outermost_atoms_Å": -2.28, "nearest_neighbours_Å": {"Ir": [2.58, 2.58, 2.65, 2.67, 2.67, 2.7, 2.72, 2.72, 2.73, 2.73, 2.74, 2.74]}, "bader_charge_e": 0.44, "largest_move_of_a_film_atom_Å": 0.08, "change_of_the_cell's_moment_μB": 1.9, "it_and_its_neighbours_Å": "Co 0.00 0.00 -2.28; Ir 0.78 1.09 -0.07; Ir -0.91 -0.98 -0.07; Ir 1.70 -1.39 -3.76; Ir 0.85 1.06 -4.58; Ir -0.87 -1.05 -4.58; Ir -1.72 1.41 -0.75; Ir 1.73 2.11 -2.26; Ir -1.72 -2.11 -2.26; Ir -0.88 2.47 -3.03; Ir -2.60 0.37 -3.03; Ir 0.85 -2.45 -1.39; Ir 2.57 -0.34 -1.39"}}, {"site_under_the_outermost_atoms_Å": 4.6, "the_guest_lies": "in the site", "formation_energy_eV": {"rev-vdW-DF2": 0.22, "RPBE": 0.11, "BEEF-vdW": 0.16, "r²SCAN+rVV10": 0.14, "range": "0.11 eV, 70% of their mean size", "signs": "agree"}, "in_rev-vdW-DF2": {"move_off_the_site_Å": 0.01, "height_over_the_clean_face's_outermost_atoms_Å": -4.6, "nearest_neighbours_Å": {"Ir": [2.68, 2.68, 2.69, 2.69, 2.69, 2.7, 2.7, 2.71, 2.71, 2.71, 2.72, 2.72]}, "bader_charge_e": 0.39, "largest_move_of_a_film_atom_Å": 0.05, "change_of_the_cell's_moment_μB": 1.2, "it_and_its_neighbours_Å": "Co 0.00 0.00 -4.60; Ir -0.85 -1.05 -2.29; Ir 0.86 1.04 -2.29; Ir 1.71 -1.40 -6.13; Ir 0.87 1.04 -6.93; Ir -0.84 -1.06 -6.93; Ir -2.57 0.35 -5.37; Ir -0.86 2.45 -5.37; Ir 2.56 -0.34 -3.80; Ir 0.85 -2.44 -3.80; Ir -1.73 1.41 -3.06; Ir 1.72 2.11 -4.60; Ir -1.72 -2.10 -4.60"}}], "run_times": ["rev-vdW-DF2 single points on a crystal at several volumes in VASP, 2 runs (1 to 2 atoms): 359 to 432 s each on 16 vCPUs (AMD EPYC).", "RPBE single points on a crystal at several volumes in VASP, 2 runs (1 to 2 atoms): 35 to 76 s each on 16 vCPUs (AMD EPYC).", "BEEF-vdW single points on a crystal at several volumes in VASP, 2 runs (1 to 2 atoms): 226 to 399 s each on 16 vCPUs (AMD EPYC, Intel Xeon).", "r²SCAN+rVV10 single points on a crystal at several volumes in VASP, 2 runs (1 to 2 atoms): 80 to 214 s each on 16 vCPUs (AMD EPYC).", "a search with the learned potential PET-MAD, 5 runs (56 atoms): 34 to 61 s each on 16 vCPUs (AMD EPYC, Intel Xeon).", "rev-vdW-DF2 relaxation of a slab in VASP, with the learned potential PET-MAD choosing the steps, 6 runs (56 atoms): 896 to 2,455 s each on 16 vCPUs (AMD EPYC, Intel Xeon).", "rev-vdW-DF2 single point on a slab in VASP, with Bader's charges by critic2, 5 runs (56 atoms): 588 to 6,159 s each on 16 vCPUs (AMD EPYC, Intel Xeon).", "RPBE, BEEF-vdW and r²SCAN+rVV10 single points on a slab in VASP, 5 runs (56 atoms): 2,697 to 8,466 s each on 16 vCPUs (AMD EPYC, Intel Xeon).", "rev-vdW-DF2 test for spin in VASP (56 atoms): 1,859 s on 16 vCPUs (AMD EPYC)."]}